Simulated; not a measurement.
{"formula": "Ca2Pt2Sn3", "space_group": "C2/m", "property": "relaxed structure and formation energy", "method": {"name": "r²SCAN", "program": "our DFT code", "known_error": "On alloys and other crystals with few anions or none in our tests, it missed measured formation enthalpies by 0.05 eV per atom and volumes by 1.5% on average. Its competing phases and elements may have used any of our builds. Put on one zero, their energies agreed within 0.13 meV per atom in nine of ten, but about one magnetic run in fifty ended in another state."}, "notes": ["A learned potential took the relaxation's first steps, and DFT finished it. No distortion of lower symmetry was looked for, except any that an order of spins or orbitals brings, so the crystal may be unstable against one.", "The values with spin–orbit coupling rest on a further run, with no atom moved. All the others leave it out. In our tests on six compounds, our DFT code and VASP differed by 0.01 eV per atom on average in the coupling's effect on the formation energy.", "The hull is built from a list of measured and predicted phases of these elements, in the same method. Most of those were relaxed by a learned potential and then loosely by DFT, which in a few left the potential's cell as it was.", "In our tests the cohesive energies of 22 transition metals missed by 0.4 eV per atom on average, and a compound carries its elements' errors in proportion.", "The states at the Fermi level are averaged over about 0.1 eV.", "A label such as Sn1 counts that element's sites, in the structure's order.", "The formation energy is relative to fcc Ca, fcc Pt and grey Sn.", "Our list of phases has no other structure of this formula, so none was compared.", "r²SCAN puts grey tin, the reference for Sn, about 0.1 eV per atom too far below white tin, the metal (against the real difference in Mehl et al., arXiv:2010.07168). So a metal's formation energy can be about 0.1 eV too high for each Sn atom, as our fit to measured intermetallics also finds, with a wide scatter. That changes its energy above the hull only where elemental Sn is a competing phase."], "structure": {"cell": {"a": 10.935, "b": 4.305, "c": 7.539, "beta": 114.59}, "sites": [["Ca", "4i", 0.3492, 0, 0.202], ["Pt", "4i", 0.3579, 0, 0.7708], ["Sn", "2a", 0, 0, 0], ["Sn", "4i", 0.1229, 0, 0.45]], "relaxed_in": "r²SCAN", "before_relaxation": {"source": "a calculated one from the Alexandria database", "space_group": "C2/m", "cell": {"a": 10.91, "b": 4.341, "c": 7.59, "beta": 113.52}, "sites": [["Ca", "4i", 0.3486, 0, 0.1998], ["Pt", "4i", 0.3572, 0, 0.7715], ["Sn", "2a", 0, 0, 0], ["Sn", "4i", 0.1234, 0, 0.4508]]}}, "values": {"formation_energy_eV_per_atom": -0.766, "energy_above_hull_meV_per_atom": 104, "cohesive_energy_eV_per_atom": 4.38, "band_gap_eV": 0.0, "states_at_fermi_level_per_eV_per_atom": 0.4, "unenhanced_sommerfeld_coefficient_mJ_per_K2_per_mol_of_atoms": 0.95, "density_g_per_cm3": 8.51, "volume_Å3_per_atom": 23.05, "magnetic_order": "none", "formation_energy_with_spin_orbit_eV_per_atom": -0.745, "band_gap_with_spin_orbit_eV": 0.0, "states_at_fermi_level_with_spin_orbit_per_eV_per_atom": 0.41, "dimensions_of_bonding": 3, "is_polar": false, "nearest_neighbours_Å": {"Pt–Sn": 2.7, "Ca–Pt": 3.12}, "neighbours": {"Ca": "4 Pt (1 at 3.12, 2 at 3.19 and 1 at 3.29 Å), 8 Sn at 3.31 to 3.67 Å and 2 Ca at 3.62 Å", "Pt": "5 Sn (1 at 2.70, 2 at 2.78 and 2 at 2.79 Å) and 4 Ca (1 at 3.12, 2 at 3.19 and 1 at 3.29 Å)", "Sn1": "4 Pt at 2.79 Å, 2 Sn at 3.09 Å and 6 Ca (4 at 3.43 and 2 at 3.47 Å)", "Sn2": "3 Pt (1 at 2.70 and 2 at 2.78 Å), 4 Sn (1 at 3.08, 1 at 3.09 and 2 at 3.34 Å) and 5 Ca (2 at 3.31, 2 at 3.53 and 1 at 3.67 Å)"}, "shortest_distances_of_other_pairs_Å": {"Pt–Pt": 3.56}, "lowest_mixture_of_other_formulas": [{"formula": "CaPtSn", "space_group": "Pnma", "share_of_atoms": 0.536, "formation_energy_eV_per_atom": -1.0, "structure_is_from": "the Materials Project"}, {"formula": "Ca2Pt3Sn5", "space_group": "Pnma", "share_of_atoms": 0.357, "formation_energy_eV_per_atom": -0.773, "structure_is_from": "the Materials Project"}, {"formula": "CaSn2", "space_group": "R-3m", "share_of_atoms": 0.107, "formation_energy_eV_per_atom": -0.548, "structure_is_by_analogy": true}], "energy_above_that_mixture_meV_per_atom": 104}, "notes_on_the_results": {"notes": ["No moments survive from a start with parallel spins."]}, "run_times": {"relaxation_and_ground_state": ["The learned potential PET-MAD, first guess at the structure, which DFT may not use (7 atoms): 14 s on 4 vCPUs (AMD EPYC).", "Our DFT code, r²SCAN single point, 4 runs (7 atoms): from 10 s (240 k-points, light settings) to 25 s (525 k-points) on 4 vCPUs, summing to 74 s.", "Our DFT code, r²SCAN relaxation, 2 runs (7 atoms, 6 steps): 10 s (240 k-points) and 17 s (525 k-points) on 16 vCPUs (AMD EPYC).", "Our DFT code, r²SCAN single point with band energies (7 atoms, 288 k-points, bands at 386 k-points): 11 s on 16 vCPUs (AMD EPYC).", "Our DFT code, r²SCAN single point with density of states (7 atoms, 108 k-points, 864-point k-mesh for the density of states): 9 s on 16 vCPUs (AMD EPYC).", "Our DFT code, r²SCAN+SOC single point with density of states (7 atoms, 108 k-points, 864-point k-mesh for the density of states): 29 s on 16 vCPUs (AMD EPYC).", "Together these used 26 vCPU-minutes."]}}